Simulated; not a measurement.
{"formula": "Y3Rh4Ga2", "space_group": "C2/m", "property": "electric field gradients and quadrupole couplings", "method": {"name": "r²SCAN", "program": "dft", "known_error": "In our tests on 74 crystals, 83 quadrupole couplings of various elements lay typically 10% from the measured ones, and within 25% four times in five, though small ones can be far off."}, "notes": ["The gradients are for atoms at rest. Vzz is the tensor's principal value of largest size. A coupling is the size of eQVzz/h, for the isotope's tabulated quadrupole moment Q (Stone, IAEA, INDC(NDS)-0833, 2021). A site's number counts its element's sites in the structure's order."], "caution": "Some of these results are doubtful; see the notes after them.", "structure": {"cell": {"a": 9.921, "b": 4.149, "c": 8.548, "beta": 97.4}, "sites": [["Y", "2a", 0, 0, 0], ["Y", "4i", 0.3789, 0, 0.6189], ["Rh", "4i", 0.0938, 0, 0.6342], ["Rh", "4i", 0.2851, 0, 0.9119], ["Ga", "4i", 0.3168, 0, 0.2182]], "relaxed_in": "r²SCAN", "starting_structure": "a calculated one from the Alexandria database"}, "values": {"sites": {"Y1": {"Vzz_1e21_V_per_m2": -8.09, "asymmetry": 0.44}, "Y2": {"Vzz_1e21_V_per_m2": -5.88, "asymmetry": 0.39}, "Rh1": {"Vzz_1e21_V_per_m2": -11.6, "asymmetry": 0.85}, "Rh2": {"Vzz_1e21_V_per_m2": 7.32, "asymmetry": 0.11}, "Ga": {"Vzz_1e21_V_per_m2": 10.4, "asymmetry": 0.39, "Vzz_axis": "at 83° to its shortest bond (to Rh)", "isotope": "69Ga", "quadrupole_coupling_size_MHz": 43.1, "highest_NQR_line_MHz": 22.1}}}, "ground_state": {"method": "r²SCAN", "program": "dft", "energy_above_hull_meV_per_atom": 55, "magnetic_order": "none"}, "notes_on_the_results": {"notes": ["By Löwdin's projections, Ga's p orbital along the axis of Vzz holds 0.75 electrons, and the two across it 0.81 each on average. These counts move charge from anions to cations, so they compare only between sites with like neighbours, and to about 0.03 electron. In our tests an imbalance of under 0.2 electron followed the gradient poorly.", "At Y1, Y2, Rh1 and Rh2, a coarser mesh of k-points may change the gradient by up to a quarter, or by 0.04 × 10²¹ V/m² where it is small.", "Where the asymmetry is near 1, Vzz's sign and axis say little."]}, "run_times": {"this_property": ["r²SCAN single point with electric field gradients, 2 runs (9 atoms): 12 s (1,176 k-points) and 22 s (2,430 k-points) on 16 vCPUs (AMD EPYC).", "r²SCAN single point (9 atoms, 480 k-points): 27 s on 16 vCPUs (Intel Xeon).", "Together these used 16 vCPU-minutes."]}}